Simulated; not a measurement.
{"formula": "La2ScHfPt2", "space_group": "Ibam", "property": "orbital make-up of the electronic states", "method": {"name": "r²SCAN, with Löwdin's projections of the states", "program": "our DFT code", "known_error": "In our tests on 61 crystals, our DFT code and VASP agreed within 0.05 eV on a centre and 1 point on a share nine times in ten, but another choice of orbitals often changes a share by 10 to 60% of itself, and typically moves a centre by 0.1 eV, or by 0.3 for an early metal's d and 0.7 for a metal's p."}, "notes": ["Our DFT code projects the states on free atoms' orbitals, made orthogonal by Löwdin's method, and our own script averages over energy, so counts and shares are approximate.", "A shell's centre is the mean energy of the middle 80% of its filled states, over all its element's atoms, and its marks are the means around their 10% and 90% points. Its count includes its share of the bonds, so a formally empty shell has one too.", "Energies are from the Fermi level, and states are counted down to −12 eV, or −17 for La 5d, Sc 3d and Hf 5d. A shell may have gaps between its marks, so its centre is a mean and needn't be a level. Weight in a distant band can pull a mark far out, and the centre too.", "Densities of states are of both spins, and are converged to about 5%, except beside narrow peaks and in dips. Those at the Fermi level are averaged over about 0.1 eV, so beside a steep edge they take in its tail.", "The rest of the states lies in shells that aren't named, such as most elements' outer s, or in no orbital, as between the atoms. Most metals' empty p shells aren't projected on, so their neighbours' counts and shares take in part of that weight.", "The d shells of La and Sc are wide enough to take in part of the neighbours' states, so their weight in the filled states and at the Fermi level can be too high.", "The f shell of La is empty in the free atom, so its count is mixed in from other states, and its weight in the filled states and at the Fermi level depends much on the projection.", "These states are calculated without spin–orbit coupling, which would split Hf 5d and Pt 5d."], "values": {"filled_shells": {"La 5d": {"electrons_per_atom": 2.3, "centre_eV": -1.53, "lower_mark_eV": -4.4, "upper_mark_eV": -0.2}, "La 4f": {"electrons_per_atom": 0.1, "centre_eV": -1.84, "lower_mark_eV": -4.2, "upper_mark_eV": -0.1}, "Sc 3d": {"electrons_per_atom": 1.8, "centre_eV": -2.02, "lower_mark_eV": -4.3, "upper_mark_eV": -0.2}, "Hf 5d": {"electrons_per_atom": 2.9, "centre_eV": -2.47, "lower_mark_eV": -4.5, "upper_mark_eV": -0.3}, "Pt 5d": {"electrons_per_atom": 8.8, "centre_eV": -3.85, "lower_mark_eV": -4.4, "upper_mark_eV": -3.3}}, "states_at_the_fermi_level_per_eV_per_atom": 0.95, "mean_states_per_eV_per_atom_in_ranges_from_the_fermi_level": {"−1.5 to 0 eV": 0.8, "−0.3 to 0 eV": 1.09, "0 to 0.3 eV": 0.82, "0 to 1.5 eV": 0.9}, "shares_at_the_fermi_level_percent": {"La 5d": 39, "Hf 5d": 16, "Sc 3d": 15, "Pt 5d": 5, "La 4f": 4, "the rest": 22}, "states_at_the_fermi_level_per_eV_per_atom_of_its_element": {"La 5d": 1.13, "La 4f": 0.1, "Sc 3d": 0.85, "Hf 5d": 0.89, "Pt 5d": 0.14}}, "structure": {"cell": {"a": 6.636, "b": 13.738, "c": 6.626}, "sites": [["La", "8j", 0.2472, 0.1894, 0], ["Sc", "4a", 0, 0, 0.25], ["Hf", "4b", 0.5, 0, 0.25], ["Pt", "8j", 0.2417, 0.4003, 0]], "relaxed_in": "r²SCAN", "starting_structure": "a calculated one from the Alexandria database"}, "ground_state": {"method": "r²SCAN", "program": "our DFT code", "energy_above_hull_meV_per_atom": 0, "magnetic_order": "none"}, "notes_on_the_results": {"notes": ["Within 1.5 eV of the Fermi level the density of states, per eV and atom and averaged over about 0.1 eV, is highest (2.27) at the upper end of that range. Within 1.5 eV of the Fermi level it is lowest (0.22) at −1.00 eV."]}, "run_times": {"this_property": ["Our DFT code, r²SCAN single point with density of states (12 atoms, 6×6×6 k-mesh, 11×11×11 k-mesh for the density of states): 51 s on 16 vCPUs (AMD EPYC)."]}}